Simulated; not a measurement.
{"formula": "Ba7Al13", "space_group": "P-3m1", "property": "surface energy and work function", "of": {"face": "(1 0 -1 0)", "terminations": ["Ba (out of Ba3Al), with 2 Al at 0.84 Å beneath it as cut", "Ba2Al (out of Ba3Al), with 2 Al at 0.85 Å beneath it as cut"]}, "method": {"name": "r²SCAN on a slab", "program": "dft", "known_error": "In our r²SCAN tests, work functions were 0.2 eV too low on average and up to 0.7 (37 faces of 16 crystals), and five elements' mean surface energies within 21% of measurement; compounds' are untested."}, "notes": ["The surface stress is rough: in our test on one face of a metal, it went from 0.8 to 1.9 N/m with the mesh and the thickness.", "The cut shares one plane's atoms unevenly between the two sides, and a face that ends in a whole plane can have very different values.", "The slab's two sides differ, so its energy and stress are their means, and any pair of numbers is in the order of the terminations.", "The slab is bare and stoichiometric. A learned potential (PET-OMat) chose its cut and starting positions, from which r²SCAN relaxed it, with its middle held. A reconstruction may have been missed, and no other thickness was tried."], "values": {"mean_surface_energy_J_per_m2": 0.68, "work_function_eV": [2.52, 2.38], "mean_tensile_surface_stress_averaged_over_directions_N_per_m": 0.5, "outer_atoms_move_out_from_slab_middle_A": [{"Ba": -0.12}, {"Ba": {"least": -0.08, "greatest": 0.15}, "Al": -0.63}]}, "structure": {"cell": {"a": 6.039, "c": 17.274}, "sites": [["Ba", "1a", 0, 0, 0], ["Ba", "2c", 0, 0, 0.3929], ["Ba", "2d", "1/3", "2/3", 0.1084], ["Ba", "2d", "1/3", "2/3", 0.322], ["Al", "2d", "1/3", "2/3", 0.6538], ["Al", "2d", "1/3", "2/3", 0.9009], ["Al", "3f", 0.5, 0, 0.5], ["Al", "6i", 0.1616, 0.8384, 0.784]], "relaxed_in": "r²SCAN", "starting_structure": "a calculated one from the Materials Project", "slab": {"atoms": 40, "thickness_A": 10.5, "surface_cell": {"a": 6.04, "b": 17.27, "gamma": 90.0}}}, "ground_state": {"method": "r²SCAN", "program": "dft", "energy_above_hull_meV_per_atom": 30, "magnetic_order": "none"}, "notes_on_the_results": {"notes": ["The cut breaks 27.8 Ba–Al (3.49 to 4.10 Å), 6.7 Al–Al (2.93 to 3.18 Å) and 5.8 Ba–Ba (3.70 to 3.96 Å) bonds per nm², for the two new faces together.", "Another cut of this face gives 0.68 J/m², as the mean of its two sides.", "Another cut of this face gives 0.71 J/m²."]}, "run_times": {"this_property": ["The learned potential PET-OMat, first guess at the structure, which DFT may not use (20 atoms): 20 s on 4 vCPUs (AMD EPYC).", "The learned potential PET-OMat, screening and relaxations of candidate slabs, 3 runs (at most 112 atoms): from 46 s (1 face) to 5.5 min (13 faces) on 16 vCPUs (AMD EPYC), summing to 8.7 min.", "r²SCAN relaxation in a fixed cell, 7 runs (cell with vacuum): from 24 s (20 atoms, 36 k-points, 4 steps) to 94 s (60 atoms, 12 k-points, 7 steps) on 16 vCPUs (AMD EPYC), summing to 8.1 min.", "r²SCAN single point, 11 runs: from 14 s (20 atoms, 324 k-points) to 2.6 min (60 atoms, 27 k-points, cell with vacuum) on 16 vCPUs (AMD EPYC), summing to 12 min.", "Together these used 7.7 vCPU-hours.", "These runs were for 7 cuts of its faces together."]}}